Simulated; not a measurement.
{"formula": "AgAlGe2O6", "space_group": "C2/c", "property": "point defect", "of": {"defect": "Sr on Ag's site"}, "method": {"name": "HSE06 supercell at one k-point, with the atoms held where r²SCAN left them after a search in PBEsol, and corrected for its size", "program": "VASP 6.6.1, with our DFT code for the band gap and the permittivities, and pydefect 0.10.1 for the correction"}, "notes": ["Charges from +1 to −1 were calculated, in a supercell of 80 atoms whose images lie 10.2 Å apart. There, at one mean-value k-point, away from Γ, VASP relaxed eleven defect structures with PBEsol, and then, with r²SCAN, the best at each charge that the defect held. A relaxation stops, often at its first step in the second functional, once it is predicted to gain under 4 meV more in the first or 8 meV in the second, and that gain is counted. One that runs out of steps may have up to 50 meV left. The size correction (after Kumagai and Oba) uses a static permittivity of 6.1 to 8.9 by axis.", "This Sr has its usual valence at a charge of +1, so at −1 the last electrons may be trapped on the host's atoms beside it. Only the nearest neighbours are listed, so longer bonds may be left out.", "The remaining notes are on the crystal's structure and ground state.", "r²SCAN puts Cu's and Ag's filled d levels too high, so such a compound's gap is typically 0.8 to 1.5 eV too narrow, and can close."], "caution": "Some of these results are doubtful; see the notes after them.", "structure": {"cell": {"a": 9.997, "b": 10.932, "c": 5.432, "beta": 112.04}, "sites": [["Ag", "4e", 0, 0.0978, 0.25], ["Al", "4e", 0, 0.7855, 0.25], ["Ge", "8f", 0.1907, 0.417, 0.1875], ["O", "8f", 0.0928, 0.2894, 0.045], ["O", "8f", 0.1233, 0.1125, 0.6932], ["O", "8f", 0.1537, 0.4577, 0.4688]], "relaxed_in": "r²SCAN", "starting_structure": "a calculated one from the Alexandria database"}, "values": {"host_band_gap_eV": 3.24, "stable_charges": [1, -1], "further_charges_may_be_stable": true, "transition_levels": [{"charges": "+1/-1", "above_valence_band_eV": 3.11, "below_conduction_band_eV": 0.13}]}, "ground_state": {"method": "r²SCAN", "program": "our DFT code", "energy_above_hull_meV_per_atom": 75, "magnetic_order": "none"}, "notes_on_the_results": {"notes": ["VASP then ran HSE06 on four of the defect's structures and on the perfect cell, with the atoms held. Those are the states that were stable in r²SCAN or might become so, and the hybrid hasn't tested any other charge. The valence-band top is the perfect cell's highest level, moved by r²SCAN's step from its k-point to the true top, and the gap of 3.2 eV is HSE06's by our DFT code.", "As the Fermi level rises through the gap, the defect's charge goes from +1 to −1. (+1/−1) lies 3.11 eV above the valence-band top and 0.13 eV below the conduction-band bottom. It takes more than one electron at once, but there the charge 0 lies 0.03 eV higher by a hydrogen-like estimate, so near that a negative U isn't shown.", "Counting from the valence-band top, the study from r²SCAN's energies, in the same gap, has (+1/−1) at 2.95 eV.", "At a charge of +1, it has 6 O at 2.42 to 2.61 Å, where Ag had 6 O at 2.26 to 2.69 Å. At a charge of −1, it has 7 O at 2.42 to 2.65 Å, where Ag had 6 O at 2.26 to 2.69 Å, and one O atom has moved 1.7 Å towards the defect's site.", "At a charge of −1 the extra electrons spread widely from each of the search's usual starting structures that settled in PBEsol, whose conduction band lies too low. So four distorted starting structures were relaxed again at a k-point where that band lies 0.79 eV higher. The lowest structure that kept those electrons localised was relaxed in r²SCAN at the usual k-point, and kept them there too.", "HSE06 often makes so wide a gap too narrow, by a few tenths of an eV or, in the widest, by over 2 eV, so levels may lie further from one edge or both than is given, and one just inside the true gap may be missed."], "on_the_method": {"known_error": "Twenty donors' levels were 0.13 eV from measured ones on average, but the eight deeper than 0.1 eV were 0.3 off and the worst 1.2."}}, "run_times": {"this_property": ["Our DFT code, r²SCAN single point (20 atoms, 36 k-points): 11 s on 4 vCPUs (AMD EPYC).", "Our DFT code, HSE06 single point with band energies (20 atoms, 36 k-points, bands at 1 k-point): 84 s on 16 vCPUs (AMD EPYC).", "Our DFT code, r²SCAN single point with band energies (20 atoms, 75 k-points, bands at 4 k-points): 15 s on 4 vCPUs (AMD EPYC).", "Our DFT code, r²SCAN DFPT Γ-point phonons, permittivity and Born charges with their ground state (20 atoms, 60 k-points, further k-points of its own for the field's response): 91 s on 16 vCPUs (AMD EPYC).", "pydefect, finite-size charge corrections, 20 runs: 2 to 5 s each on 4 vCPUs (AMD EPYC), summing to 53 s.", "Its runs, timed or not, include those on the perfect crystal, and the semilocal search for the defect's structures."]}}